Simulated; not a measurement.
{"formula": "MgNbNi2Sn2", "space_group": "R3m", "property": "electric field gradients and quadrupole couplings", "method": {"name": "r²SCAN", "program": "our DFT code", "known_error": "In our tests on 74 crystals, 83 quadrupole couplings of various elements lay typically 10% from the measured ones, and within 25% four times in five, though small ones can be far off."}, "notes": ["The gradients are for atoms at rest. Vzz is the tensor's principal value of largest size. A coupling is the size of eQVzz/h, for the isotope's tabulated quadrupole moment Q (Stone, IAEA, INDC(NDS)-0833, 2021). A site's number counts its element's sites in the structure's order.", "Spin–orbit coupling is left out, which can move the gradients at and beside Sn. In our tests it moved some heavy elements' by next to nothing, and Bi's in Bi₂Se₃ by over half."], "caution": "Some of these results are doubtful; see the notes after them.", "structure": {"cell": {"a": 4.209, "c": 21.268}, "sites": [["Mg", "3a", 0, 0, 0], ["Nb", "3a", 0, 0, 0.4974], ["Ni", "3a", 0, 0, 0.1276], ["Ni", "3a", 0, 0, 0.6168], ["Sn", "3a", 0, 0, 0.2483], ["Sn", "3a", 0, 0, 0.7457]], "relaxed_in": "r²SCAN", "starting_structure": "a calculated one, made by putting other elements into a structure from the Materials Project or the Crystallography Open Database and relaxing it with the learned potential PET-OMat"}, "values": {"sites": {"Mg": {"Vzz_1e21_V_per_m2": 0.17, "asymmetry": 0.0, "isotope": "25Mg", "quadrupole_coupling_size_MHz": 0.832, "highest_NQR_line_MHz": 0.25}, "Nb": {"Vzz_1e21_V_per_m2": -2.47, "asymmetry": 0.0, "Vzz_axis": "along c (towards a neighbouring Ni)", "isotope": "93Nb", "quadrupole_coupling_size_MHz": 19.1, "highest_NQR_line_MHz": 3.18}, "Ni1": {"Vzz_1e21_V_per_m2": -2.17, "asymmetry": 0.0, "isotope": "61Ni", "quadrupole_coupling_size_MHz": 8.51, "highest_NQR_line_MHz": 4.26}, "Ni2": {"Vzz_1e21_V_per_m2": 0.43, "asymmetry": 0.0, "isotope": "61Ni", "quadrupole_coupling_size_MHz": 1.69, "highest_NQR_line_MHz": 0.843}, "Sn1": {"Vzz_1e21_V_per_m2": 1.67, "asymmetry": 0.0}, "Sn2": {"Vzz_1e21_V_per_m2": -4.42, "asymmetry": 0.0}}}, "ground_state": {"method": "r²SCAN", "program": "our DFT code", "energy_above_hull_meV_per_atom": 12, "magnetic_order": "none"}, "notes_on_the_results": {"notes": ["By Löwdin's projections, Nb's d orbitals hold 4.28 electrons, and dxy + dx²−y² − (dxz + dyz)/2 − dz² is −0.05, with z along the axis of Vzz. These counts move charge from anions to cations, so they compare only between sites with like neighbours, and to about 0.03 electron. A positive imbalance makes Vzz more positive, but uneven p orbitals, which aren't counted, often outweigh it.", "The gradient at Ni1 and Ni2 is less sure than the known error says. In our repeats of gradients over 0.3 × 10²¹ V/m² that passed our other checks, our DFT code's and VASP's sizes differed by over a quarter at 17 of 48 sites of Ni and 12 of 44 of Ir, against 4% of all others.", "At Mg, Ni1, Ni2, Sn1 and Sn2, a coarser mesh of k-points may change the gradient by up to a quarter, or by 0.04 × 10²¹ V/m² where it is small."]}, "run_times": {"this_property": ["Our DFT code, r²SCAN single point with electric field gradients (6 atoms, 4,000 k-points): 38 s on 16 vCPUs (AMD EPYC).", "Our DFT code, r²SCAN single point with electric field gradients (6 atoms, 1,728 k-points): 23 s on 4 vCPUs (AMD EPYC).", "Our DFT code, r²SCAN single point (6 atoms, 864 k-points): 44 s on 4 vCPUs (AMD EPYC).", "Together these used 15 vCPU-minutes."]}}